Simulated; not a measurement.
{"formula": "Ca2GaGeN", "space_group": "P2_1/m", "property": "orbital make-up of the electronic states", "method": {"name": "r²SCAN, with Löwdin's projections of the states", "program": "our DFT code", "known_error": "In our tests on 61 crystals, our DFT code and VASP agreed within 0.05 eV on a centre and 1 point on a share nine times in ten, but another choice of orbitals often changes a share by 10 to 60% of itself, and typically moves a centre by 0.1 eV, or by 0.3 for an early metal's d and 0.7 for a metal's p."}, "notes": ["Our DFT code projects the states on free atoms' orbitals, made orthogonal by Löwdin's method, and our own script averages over energy, so counts and shares are approximate.", "A shell's centre is the mean energy of the middle 80% of its filled states, over all its element's atoms, and its marks are the means around their 10% and 90% points. Its count includes its share of the bonds, so a formally empty shell has one too.", "What a shell has below the lowest energy that is counted, as in the 2s bands of N, O and F, is left out, so its count can be short.", "Energies are from the valence-band top, and states are counted down to −12 eV, or −17 for Ga 4s and Ge 4s. A shell may have gaps between its marks, so its centre is a mean and needn't be a level. Weight in a distant band can pull a mark far out, and the centre too.", "The shares of the highest filled and the lowest empty state are means over any states that are degenerate with them. Those within 0.3 eV can differ, since a flatter band nearby can outweigh that state.", "The rest of the states lies in shells that aren't named, such as most elements' outer s, or in no orbital, as between the atoms. Most metals' empty p shells aren't projected on, so their neighbours' counts and shares take in part of that weight.", "The empty d shell of Ca is projected on for the shares, and not for the counts.", "The d shell of Ca is wide enough to take in part of the neighbours' states, so its weight in the filled states can be too high."], "caution": "The crystal's structure or ground state is in some doubt; see the notes after the results.", "structure": {"cell": {"a": 6.644, "b": 3.91, "c": 8.175, "beta": 108.13}, "sites": [["Ca", "2e", 0.1799, 0.25, 0.3725], ["Ca", "2e", 0.1942, 0.25, 0.9673], ["Ga", "2e", 0.5327, 0.25, 0.7516], ["Ge", "2e", 0.6879, 0.25, 0.3017], ["N", "2e", 0.8307, 0.25, 0.8303]], "relaxed_in": "r²SCAN", "starting_structure": "a calculated one, made by putting other elements into a structure from the Materials Project or the Crystallography Open Database and relaxing it with the learned potential PET-OMat"}, "values": {"filled_shells": {"Ga 4s": {"electrons_per_atom": 1.0, "centre_eV": -7.67, "lower_mark_eV": -13.1, "upper_mark_eV": -4.5}, "Ga 4p": {"electrons_per_atom": 1.9, "centre_eV": -4.1, "lower_mark_eV": -9.3, "upper_mark_eV": -1.5}, "Ge 4s": {"electrons_per_atom": 1.4, "centre_eV": -8.42, "lower_mark_eV": -10.0, "upper_mark_eV": -3.9}, "Ge 4p": {"electrons_per_atom": 3.6, "centre_eV": -2.26, "lower_mark_eV": -5.2, "upper_mark_eV": -1.1}, "N 2p": {"electrons_per_atom": 4.6, "centre_eV": -3.07, "lower_mark_eV": -4.9, "upper_mark_eV": -1.7}}, "shares_within_0.3_eV_of_the_valence_band_top_percent": {"Ge 4p": 57, "Ga 4p": 20, "N 2p": 16, "Ca 3d": 4, "Ge 4s": 1, "the rest": 2}, "shares_within_0.3_eV_of_the_conduction_band_bottom_percent": {"Ca 3d": 46, "Ga 4p": 34, "N 2p": 6, "Ge 4p": 6, "Ga 4s": 2, "the rest": 7}, "shares_of_the_highest_filled_state_percent": {"Ge 4p": 60, "Ga 4p": 20, "N 2p": 17, "Ca 3d": 1, "the rest": 2}, "shares_of_the_lowest_empty_state_percent": {"Ca 3d": 46, "Ga 4p": 38, "N 2p": 6, "Ge 4p": 2, "Ga 4s": 2, "the rest": 6}}, "ground_state": {"method": "r²SCAN", "program": "our DFT code", "energy_above_hull_meV_per_atom": 0, "magnetic_order": "none"}, "notes_on_the_results": {"notes": ["The remaining notes are on the crystal's structure and ground state.", "In r²SCAN, a gap as narrow as this crystal's is often half the real one, or less."]}, "run_times": {"this_property": ["Our DFT code, r²SCAN single point with density of states, 2 runs (10 atoms, 160 k-points, 882-point k-mesh for the density of states): 20 to 31 s each on 16 vCPUs (AMD EPYC).", "Of these, the runs added for the analysis of the shells (methods run: r²SCAN) used 5.3 vCPU-minutes.", "Of these, the runs added for the analysis of the band edges (methods run: r²SCAN) used 8.3 vCPU-minutes.", "A calculation may also rest on runs that weren't added for it."]}}